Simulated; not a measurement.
{"formula": "LaGaSe2", "space_group": "C2", "property": "refractive index and optical absorption", "method": {"name": "r²SCAN+rVV10 by independent particles, moved to HSE06's gap, without excitons, local fields, phonons or spin–orbit coupling", "program": "dft", "known_error": "In our tests on 54 crystals with direct gaps over 1.2 eV, it missed the refractive index measured below the gap by 3% on average, while Abbe numbers were about a quarter too high, and absorption near the edge was often only half the measured."}, "notes": ["r²SCAN+rVV10 misplaces the f levels of La, so the transitions from or to them are unreliable.", "Coordinates of k are in the reciprocal axes of the conventional cell."], "caution": "The crystal's structure or ground state is in some doubt; see the notes after the results.", "structure": {"cell": {"a": 5.97, "b": 5.967, "c": 11.393, "beta": 104.06}, "sites": [["La", "4c", 0.171, 0, 0.3271], ["Ga", "4c", 0.24, 0.8062, 0.8854], ["Se", "4c", 0.1967, 0.2488, 0.8896], ["Se", "4c", 0.1996, 0.5015, 0.3934]], "relaxed_in": "r²SCAN+rVV10", "starting_structure": "a calculated one from the Alexandria database"}, "values": {"refractive_index_at_long_wavelengths": 3.41, "electronic_permittivity": 11.6, "refractive_index_at_589_nm": 4.23, "refractive_index_at_589_nm_by_polarisation": {"perpendicular to the ab plane": 4.01, "along b": 4.23, "along a": 4.47}, "birefringence_at_long_wavelengths": 0.277, "birefringence_at_589_nm": 0.456, "abbe_number": null, "onset_of_direct_absorption_at_1_per_μm_eV": 1.63, "onset_above_band_gap_eV": 1.15, "onset_of_direct_absorption_at_10_per_μm_eV": 1.82, "direct_absorption_at_589_nm_per_μm": 20, "efficiency_of_an_ideal_solar_cell_0.5_μm_thick_by_direct_absorption_percent": 4.4}, "ground_state": {"method": "r²SCAN+rVV10", "program": "dft", "energy_above_hull_meV_per_atom": 51, "magnetic_order": "none"}, "notes_on_the_results": {"notes": ["Every transition is moved up by 0.22 eV, which makes the least direct gap 1.62 eV, as in HSE06. The band gap in HSE06 is 0.48 eV, and without phonons nothing is absorbed between the two.", "The transition across r²SCAN+rVV10's least direct gap, at a point near k = (0.42, 0.41, −0.17), is allowed: its Kane energy 2|p|²/m is 1.48 eV, as a mean over polarisations.", "The polarisations' onsets lie close together: their spread, from where one reaches 1 per μm to where all do, is 0.05 eV.", "Up to 9 eV, the mean ε₂, smoothed by 0.1 eV, has peaks of 16 at 2.7 eV and 14 at 4.5 eV.", "Light of 589 nm lies above the direct gap, so the index there is the real part of a complex one, which we haven't tested and which can change fast with the wavelength. The mean index doesn't rise from 656 nm to 486, where it is 4.52 and 4.33, so it has no Abbe number.", "Sunlight (AM1.5G) offers 66.8 mA/cm² above the band gap of 0.48 eV, of which a film 500 nm thick on a mirror, with no reflection at its front, absorbs 24.3 by direct transitions. With only the radiative loss of a perfect absorber with that gap, a film's efficiency would be 4.4%. With so indirect a gap a real film also absorbs with a phonon's help, as silicon does, and could be far more efficient.", "The onsets share the error of HSE06's gap. In our tests on 27 semiconductors to which it gave under 1 eV, HSE06 missed the measured gap by 0.2 eV on average.", "The remaining notes are on the crystal's structure and ground state.", "Another structure of this formula, one from Alexandria in space group Pm, lies 23 meV per atom below the crystal.", "In r²SCAN+rVV10, a gap as narrow as this crystal's is often half the real one, or less."]}, "run_times": {"this_property": ["HSE06 single point with band energies (8 atoms, 98 k-points, bands at 6 k-points): 25 s on 16 vCPUs (AMD EPYC).", "r²SCAN+rVV10 single point with independent-particle optics (8 atoms, 180 k-points, 117 bands, k·p interpolation between the k-points): 80 s on 4 vCPUs (AMD EPYC).", "r²SCAN+rVV10 single point with independent-particle optics (8 atoms, 180 k-points, 1 k-point for the optics, 37 empty bands): 42 s on 4 vCPUs (AMD EPYC).", "Together these used 15 vCPU-minutes."]}}